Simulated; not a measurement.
{"material": "amorphous Si₇₂P₂₈ oxide", "family": "silicate glasses and oxynitrides", "design": {"base": "Si", "second": "P", "second_percent": 28, "third": null, "third_percent": 0, "fourth": null, "fourth_percent": 0, "nitrogen": 0}, "nominal_atomic_percent": {"O": 68.15, "P": 8.92, "Si": 22.93}, "method": "One cell of this glass, which learned potentials quenched from the melt and DFT then relaxed. One cell's values scatter about the glass's. Springs kept the hot anions from pairing. So fast a quench leaves more disorder than a real glass has, and the composition may really crystallise or unmix. VASP then calculated the cells in r²SCAN+rVV10 at one k-point, without spin. A cell counts as relaxed if no force is over 0.15 eV/Å. A learned potential proposes how the ions follow a strain or a field, and directions in which it slides are pinned. That can leave one cell's modulus a fifth too high. The moduli are Voigt's averages, an upper bound. Neighbours are counted within 1.32 times the cation's usual distance to its three nearest anions, and their means are over the cations. The mean bond length averages each kind of bond's median. The formation energy is from the elements' crystals and molecules, whose runs had their own cutoff and k-meshes, with no correction. The electrons' responses are plain r²SCAN's. The spectrum is of independent electrons on a finer mesh, with the empty bands raised by HSE06's shift. Tauc's line is fitted where α is 30,000 to 200,000 per cm, and no gap is given where it ends well below the cells' lowest transitions. The index is at 633 nm, from ε∞ in a finite field, with that spectrum's dispersion.", "check_against_measurements": {"summary": "Against measurements on dense films and bulk glasses of oxides and oxynitrides, this method's mean error, and its root-mean-square error in a change, were: density 1% low and 5% (45 cases); Young's modulus 18% low and 21% (29 cases); index 1% high and 3% (34 cases); dielectric constant κ 3% low and 37% (76 cases); Tauc gap 13% low and 23% (31 cases, and 1 with no value). Over amorphous materials of all sorts, they were 1% high and 2% for 50 bond lengths, and 1% high and 13% for 53 coordination numbers. No formation energy or thermal conductivity was compared.", "properties": {"density": {"bar": "met", "least_change_taken_as_resolved": "12%"}, "Young's modulus": {"bar": "missed, with an error in a change of 21% (23% among films), against a bar of 11% and 64% for predicting no change", "least_change_taken_as_resolved": "26%"}, "refractive index": {"bar": "missed, with an error in a change of 4.1% among films, against a bar of 3.5% and 19% for predicting no change", "least_change_taken_as_resolved": "7%"}, "dielectric constant κ": {"bar": "missed, with an error in a change of 37% (45% among films), against a bar of 15% and 90% for predicting no change", "least_change_taken_as_resolved": "57%"}, "Tauc gap": {"bar": "missed, with an error in a change of 23%, against a bar of 9% and 39% for predicting no change", "least_change_taken_as_resolved": "26%"}, "mean bond length": {"bar": "missed, with an error in a change of 2.7% among films, against a bar of 2% and 22% for predicting no change", "least_change_taken_as_resolved": "4%"}, "mean coordination number": {"bar": "missed, with an error in a change of 13% (15% among films), against a bar of 10% and 69% for predicting no change", "least_change_taken_as_resolved": "17%"}}}, "atoms_in_the_cell": {"O": 66, "P": 8, "Si": 23}, "density_g_per_cm3": 2.255, "youngs_modulus_gpa": 60.653, "mean_coordination": 4.032, "mean_bond_length_angstrom": 1.605, "formation_energy_ev_per_atom": -2.746, "bulk_modulus_gpa": 36.187, "shear_modulus_gpa": 24.844, "failures": [], "structure_from_the_learned_potential": {"cubic_cell_side_angstrom": 11.265, "positions_angstrom": {"O": [[11.044, 1.264, 4.762], [2.659, 9.876, 10.616], [10.52, 8.747, 3.99], [5.123, 5.764, 9.82], [0.682, 7.61, 10.855], [10.35, 4.241, 7.568], [10.181, 4.661, 10.152], [6.585, 2.843, 4.782], [3.553, 8.347, 2.091], [3.835, 10.271, 3.861], [4.6, 4.325, 0.601], [6.543, 8.055, 4.187], [7.715, 4.21, 7.559], [6.323, 5.628, 2.157], [0.764, 5.907, 8.843], [1.012, 9.864, 8.73], [10.2, 11.031, 2.839], [3.576, 5.811, 2.416], [9.786, 1.482, 9.592], [4.201, 3.372, 5.371], [3.636, 10.896, 1.297], [1.806, 10.96, 6.508], [8.714, 8.088, 5.7], [5.205, 4.826, 7.265], [4.953, 3.594, 3.003], [6.749, 7.511, 10.748], [6.354, 10.637, 4.535], [2.696, 5.834, 10.647], [8.213, 9.47, 2.815], [10.869, 0.512, 7.645], [10.704, 1.678, 0.762], [2.536, 7.929, 9.054], [8.582, 10.86, 8.312], [1.419, 3.25, 0.692], [10.26, 8.566, 1.415], [5.978, 0.476, 10.615], [2.899, 6.233, 6.633], [2.897, 1.467, 8.123], [3.595, 3.546, 9.599], [1.547, 0.899, 1.871], [8.537, 3.053, 0.052], [8.439, 6.4, 3.577], [6.872, 6.583, 8.347], [8.832, 5.493, 1.099], [9.028, 3.593, 5.368], [6.447, 1.302, 1.832], [8.66, 1.433, 3.848], [8.329, 0.52, 0.338], [4.424, 5.812, 5.015], [5.769, 9.673, 2.172], [1.245, 7.182, 2.08], [4.414, 0.193, 6.259], [4.72, 1.39, 4.017], [1.182, 9.726, 1.267], [10.958, 9.277, 6.581], [8.904, 1.939, 7.35], [1.541, 0.84, 10.86], [2.733, 3.896, 7.151], [1.021, 3.265, 9.005], [7.486, 5.109, 10.193], [7.115, 6.023, 5.799], [3.474, 10.135, 8.293], [2.528, 7.299, 4.344], [8.116, 3.851, 2.922], [4.256, 8.318, 5.906], [9.295, 10.702, 5.157]], "P": [[6.783, 0.763, 0.522], [5.107, 2.828, 4.304], [9.92, 0.542, 4.186], [9.435, 0.766, 8.231], [3.591, 7.08, 5.505], [1.037, 1.844, 0.758], [2.437, 9.461, 9.207], [6.567, 6.364, 9.877]], "Si": [[0.489, 10.475, 7.288], [2.552, 3.022, 8.472], [11.23, 4.495, 8.907], [9.043, 3.525, 6.979], [1.648, 6.772, 9.869], [4.162, 9.809, 2.33], [3.174, 0.14, 7.264], [9.867, 9.166, 5.41], [9.381, 1.697, 11.141], [3.96, 4.827, 10.485], [7.706, 7.145, 4.831], [8.811, 4.626, 11.0], [9.81, 9.425, 2.69], [8.139, 2.927, 4.213], [4.862, 4.93, 2.061], [2.12, 10.936, 0.697], [2.719, 7.138, 2.734], [6.739, 9.476, 3.444], [3.854, 4.791, 6.343], [0.561, 8.257, 1.07], [4.836, 11.17, 4.736], [7.915, 5.387, 2.432], [6.69, 5.409, 7.216]]}}, "structure_relaxed_by_dft": {"cubic_cell_side_angstrom": 11.281, "positions_angstrom": {"O": [[11.067, 1.242, 4.714], [2.645, 9.881, 10.628], [10.531, 8.772, 3.978], [5.164, 5.774, 9.865], [0.7, 7.613, 10.874], [10.386, 4.22, 7.585], [10.209, 4.638, 10.166], [6.607, 2.848, 4.784], [3.528, 8.374, 2.101], [3.837, 10.308, 3.86], [4.603, 4.318, 0.616], [6.529, 8.064, 4.2], [7.748, 4.223, 7.57], [6.342, 5.63, 2.148], [0.785, 5.895, 8.867], [1.017, 9.868, 8.731], [10.173, 11.041, 2.806], [3.599, 5.831, 2.426], [9.768, 1.453, 9.609], [4.246, 3.39, 5.395], [3.622, 10.913, 1.291], [1.815, 11.002, 6.53], [8.721, 8.115, 5.692], [5.229, 4.849, 7.29], [4.969, 3.612, 3.028], [6.802, 7.52, 10.765], [6.361, 10.655, 4.531], [2.727, 5.851, 10.668], [8.207, 9.455, 2.818], [10.876, 0.507, 7.67], [10.694, 1.652, 0.752], [2.539, 7.939, 9.068], [8.585, 10.867, 8.293], [1.375, 3.237, 0.656], [10.261, 8.562, 1.401], [5.941, 0.595, 10.663], [2.901, 6.238, 6.637], [2.94, 1.465, 8.161], [3.621, 3.564, 9.612], [1.527, 0.906, 1.858], [8.538, 3.055, 0.043], [8.443, 6.423, 3.575], [6.893, 6.594, 8.372], [8.867, 5.491, 1.101], [9.053, 3.582, 5.378], [6.452, 1.311, 1.889], [8.677, 1.442, 3.835], [8.291, 0.533, 0.358], [4.445, 5.836, 5.036], [5.76, 9.682, 2.174], [1.237, 7.185, 2.088], [4.427, 0.184, 6.273], [4.734, 1.407, 4.041], [1.161, 9.735, 1.261], [10.975, 9.316, 6.57], [8.923, 1.938, 7.37], [1.511, 0.823, 10.864], [2.759, 3.897, 7.168], [1.044, 3.251, 9.02], [7.518, 5.122, 10.208], [7.141, 6.035, 5.814], [3.473, 10.139, 8.31], [2.531, 7.294, 4.35], [8.133, 3.867, 2.929], [4.233, 8.333, 5.915], [9.303, 10.726, 5.133]], "P": [[6.756, 0.817, 0.556], [5.128, 2.841, 4.32], [9.927, 0.538, 4.154], [9.436, 0.756, 8.238], [3.588, 7.088, 5.513], [1.005, 1.83, 0.738], [2.437, 9.469, 9.221], [6.603, 6.376, 9.9]], "Si": [[0.495, 10.5, 7.297], [2.58, 3.023, 8.49], [11.266, 4.479, 8.925], [9.069, 3.521, 6.99], [1.666, 6.773, 9.888], [4.154, 9.831, 2.329], [3.193, 0.142, 7.288], [9.878, 9.191, 5.402], [9.364, 1.683, 11.156], [3.99, 4.838, 10.507], [7.707, 7.163, 4.835], [8.836, 4.627, 11.013], [9.803, 9.428, 2.673], [8.161, 2.933, 4.213], [4.878, 4.936, 2.069], [2.106, 10.946, 0.693], [2.717, 7.145, 2.737], [6.732, 9.481, 3.444], [3.878, 4.802, 6.363], [0.552, 8.257, 1.072], [4.845, 11.192, 4.744], [7.936, 5.401, 2.428], [6.718, 5.422, 7.235]]}}, "run_times": ["melt and quench on the learned potential PET-MAD-S 1.6 (with VASP's single points, to correct its pressure), 6 runs (97 to 104 atoms): 3,441 to 8,738 s each on 4 vCPUs (AMD EPYC, Intel Xeon).", "r²SCAN+rVV10 relaxation in VASP, 6 runs (97 to 104 atoms): 290 to 1,671 s each on 16 vCPUs (AMD EPYC).", "r²SCAN response to a field in VASP, 4 runs (97 to 104 atoms): 707 to 1,726 s each on 16 vCPUs (AMD EPYC, Intel Xeon).", "r²SCAN+rVV10 force constants in VASP, 4 runs (97 to 104 atoms): 410 to 688 s each on 16 vCPUs (AMD EPYC, Intel Xeon).", "r²SCAN+rVV10 elastic constants in VASP, 5 runs (97 to 104 atoms): 600 to 1,339 s each on 16 vCPUs (AMD EPYC, Intel Xeon).", "HSE06 levels in VASP, 4 runs (97 to 104 atoms): 112 to 207 s each on 16 vCPUs (AMD EPYC, Intel Xeon).", "r²SCAN optical spectrum in VASP, 4 runs (97 to 104 atoms): 394 to 848 s each on 16 vCPUs (AMD EPYC, Intel Xeon).", "r²SCAN response to a field in VASP (again, by damped steps, as the Born charges had missed their sum rule) (104 atoms): 2,429 s on 16 vCPUs (AMD EPYC).", "r²SCAN+rVV10 elastic constants in VASP, with no result: 1,233 s on 16 vCPUs (AMD EPYC)."]}